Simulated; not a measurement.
{"formula": "C14H14O2Se", "space_group": "P-1", "property": "refractive index and optical absorption", "method": {"name": "r²SCAN+rVV10 by independent particles, moved to HSE06's gap, without excitons, local fields, phonons or spin–orbit coupling", "program": "dft", "known_error": "In our tests on three crystals of molecules or rare-gas atoms the refractive index was 6 to 9% too high, partly because their relaxed cells are denser than the measured ones."}, "notes": ["Local fields, which are strong in a molecule or a molecular ion, would lower the index most along its bonds, and can halve the birefringence, though they hardly changed a carbonate's.", "The onsets rest on HSE06's gap, which is too narrow in such crystals, and leave out excitons, which lower a real edge and so take back much of that error, or reverse it. In our two tests, that gap lay 0.3 and 0.4 eV above the measured edge of absorption.", "Coordinates of k are in the reciprocal axes of the conventional cell.", "The remaining notes are on the crystal's structure and ground state.", "In a crystal of molecules, the gap in r²SCAN+rVV10 was typically 35 to 45% narrower than by G₀W₀ in our tests."], "values": {"refractive_index_at_long_wavelengths": 1.83, "electronic_permittivity": 3.33, "refractive_index_at_589_nm": 1.9, "refractive_index_at_589_nm_by_polarisation": {"at 36° from c": 1.61, "at 35° from a": 1.88, "at 16° from b": 2.17}, "birefringence_at_long_wavelengths": 0.444, "birefringence_at_589_nm": 0.564, "abbe_number": 13, "onset_of_direct_absorption_at_1_per_μm_eV": 3.6, "onset_above_band_gap_eV": 0.06, "onset_of_direct_absorption_at_10_per_μm_eV": 3.73, "direct_absorption_at_589_nm_per_μm": 0, "efficiency_of_an_ideal_solar_cell_0.5_μm_thick_by_direct_absorption_percent": 0.9}, "structure": {"cell": {"a": 5.13, "b": 9.996, "c": 12.238, "alpha": 94.54, "beta": 93.14, "gamma": 100.96}, "sites": [["C", "2i", 0.0255, 0.2971, 0.4158], ["C", "2i", 0.0328, 0.4953, 0.7353], ["C", "2i", 0.0481, 0.9968, 0.1959], ["C", "2i", 0.0638, 0.1416, 0.8179], ["C", "2i", 0.0546, 0.7638, 0.2356], ["C", "2i", 0.0675, 0.3794, 0.7799], ["C", "2i", 0.1542, 0.6869, 0.8926], ["C", "2i", 0.1868, 0.2409, 0.4998], ["C", "2i", 0.2455, 0.5892, 0.8102], ["C", "2i", 0.2788, 0.0436, 0.264], ["C", "2i", 0.2919, 0.4547, 0.8607], ["C", "2i", 0.2891, 0.8123, 0.3032], ["C", "2i", 0.3704, 0.788, 0.9583], ["C", "2i", 0.399, 0.9509, 0.3178], ["H", "2i", 0.0423, 0.9312, 0.8472], ["H", "2i", 0.0846, 0.1389, 0.515], ["H", "2i", 0.2085, 0.3086, 0.5759], ["H", "2i", 0.2441, 0.1778, 0.8705], ["H", "2i", 0.2507, 0.45, 0.9473], ["H", "2i", 0.2973, 0.8281, 0.0336], ["H", "2i", 0.367, 0.1517, 0.2746], ["H", "2i", 0.3855, 0.2386, 0.4727], ["H", "2i", 0.3861, 0.7405, 0.3437], ["H", "2i", 0.42, 0.6398, 0.772], ["H", "2i", 0.4369, 0.8726, 0.9083], ["H", "2i", 0.4192, 0.0122, 0.6304], ["H", "2i", 0.49, 0.433, 0.8486], ["H", "2i", 0.4549, 0.2569, 0.026], ["O", "2i", 0.0813, 0.3177, 0.0947], ["O", "2i", 0.1968, 0.753, 0.6205], ["Se", "2i", 0.2209, 0.4707, 0.3707]], "relaxed_in": "r²SCAN+rVV10", "starting_structure": "a measured one from the Crystallography Open Database"}, "ground_state": {"method": "r²SCAN+rVV10", "program": "dft", "energy_above_hull_meV_per_atom": 218, "magnetic_order": "none"}, "notes_on_the_results": {"notes": ["Every transition is moved up by 0.73 eV, which makes the least direct gap 3.60 eV, as in HSE06. The band gap in HSE06 is 3.55 eV, and without phonons nothing is absorbed between the two.", "The transition across r²SCAN+rVV10's least direct gap, at the zone-boundary point k = (0, 0.5, 0), is forbidden or nearly so: its Kane energy 2|p|²/m is under 0.01 eV. The first transition at that point whose mean Kane energy is 1 eV or more lies 0.15 eV higher.", "Some polarisation reaches 1 per μm at 3.60 eV, and at 4.33 eV all of them do, a spread of 0.73 eV. The first polarisation lies at 15° from b and the last at 52° from a, 62° apart.", "Up to 11 eV, the mean ε₂, smoothed by 0.1 eV, has 5 peaks, of which the lowest in energy and the most prominent are 6.5 at 3.9 eV, 3.1 at 6.4 eV, 2.3 at 7.6 eV and 2.3 at 8.0 eV.", "The remaining notes are on the crystal's structure and ground state.", "Its volume ends 6% smaller than in the measured structure from which it began. The calculation leaves out thermal and zero-point expansion."]}, "run_times": {"this_property": ["HSE06 single point with band energies (62 atoms, 20 k-points, bands at 7 k-points): 38 s on 32 vCPUs (Intel Xeon).", "r²SCAN+rVV10 single point with independent-particle optics (62 atoms, 30 k-points, 247 bands, k·p interpolation between the k-points): 38 s on 16 vCPUs (AMD EPYC).", "r²SCAN+rVV10 single point with independent-particle optics (62 atoms, 30 k-points, 1 k-point for the optics, 87 empty bands): 50 s on 16 vCPUs (Intel Xeon).", "Together these used 44 vCPU-minutes."]}}